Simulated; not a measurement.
{"formula": "CsSrNpBr6", "space_group": "Cc", "property": "magnetic ground state among collinear orders", "method": {"name": "r²SCAN+rVV10", "program": "dft", "known_error": "On compounds of Ce, Yb and the actinides in our tests, it told rightly whether a magnet has a net moment or is an antiferromagnet in 29 of 41, and gave moments to 30 of 43 that have no magnetic order."}, "notes": ["The moments are spins alone, and a site's is that within a sphere whose radius is about 0.4 of its atom's shortest bond.", "A partly filled 5f shell has several states in r²SCAN, and a calculation can end in one that is up to 0.1 eV per atom above the lowest, with another gap and another ranking of the magnetic orders. An order of the 5f electrons can distort a crystal far more here than it really does: in our tests it strained a cubic one by 3.5%.", "The moments on neptunium are the spins alone, without the orbital moment, which opposes the spin and is usually as large or larger. The real moments on neptunium, and their order, may be quite different, or they may vanish.", "r²SCAN puts the filled 5f levels of neptunium too high and the empty ones too low, so the real gap may be much wider than r²SCAN's, as it was by 1.5 to 2 eV in our tests of three dioxides."], "caution": "Some of these results are doubtful; see the notes after them.", "values": {"magnetic_order": "ferromagnetic", "kind_of_order_is_decided_in_this_method": false, "net_moment_μB_per_formula_unit": 4.0, "magnetisation_T": 0.14, "site_moments_μB": {"Np": 3.76}, "list_of_orders": [{"order": "spins opposed in half of the Np–Np pairs at 7.74 Å", "energy_meV_per_magnetic_atom": -0.4}, {"order": "spins opposed in 1/4 of the Np–Np pairs at 7.74 Å", "energy_meV_per_magnetic_atom": -0.3}, {"order": "spins opposed in 3/4 of the Np–Np pairs at 7.74 Å", "energy_meV_per_magnetic_atom": -0.3}, {"order": "parallel spins", "energy_meV_per_magnetic_atom": 0}, {"order": "spins opposed in all of the Np–Np pairs at 7.74 Å", "energy_meV_per_magnetic_atom": 0.5}]}, "structure": {"cell": {"a": 7.749, "b": 13.516, "c": 12.624, "beta": 90.07}, "sites": [["Cs", "4a", 0, 0.0006, 0], ["Sr", "4a", 0.0015, 0.3327, 0.1786], ["Np", "4a", 0.0011, 0.3343, 0.6579], ["Br", "4a", 0.1286, 0.1566, 0.7633], ["Br", "4a", 0.1694, 0.1407, 0.2633], ["Br", "4a", 0.2016, 0.4877, 0.7645], ["Br", "4a", 0.2771, 0.2761, 0.5164], ["Br", "4a", 0.2807, 0.2772, 0.0169], ["Br", "4a", 0.4474, 0.0005, 0.5179]], "relaxed_in": "r²SCAN+rVV10", "starting_structure": "a calculated one from the Alexandria database"}, "ground_state": {"method": "r²SCAN+rVV10", "program": "dft", "energy_above_hull_meV_per_atom": null}, "notes_on_the_results": {"notes": ["By their coarse meshes of k-points, the list's energies can be several meV off.", "The crystal's structure is within 0.1 Å of space group P31c.", "The crystal's relaxation began in space group P-31c with 18 atoms in the primitive cell, and didn't keep that symmetry.", "The magnetic order is undecided, since the lowest states are too close to rank with confidence. One of them has opposed spins and no net moment, and the values are for another. The spins lie 7.7 Å or more apart and hardly couple, so they would be paramagnetic at all but the lowest temperatures.", "This is the lowest state found from nine collinear starts. The list's distances and energies, per Np, are from rougher runs with fewer k-points, on the structure relaxed from parallel spins. With the full k-points, and relaxed only where that promised a gain, the best other state (spins opposed in 1/4 of the pairs at 7.74 Å) lies 0.1 meV per Np higher.", "The crystal's relaxation moved far from the starting structure.", "The f electrons can settle in several states here, and a plain start needn't reach the lowest. So after a first relaxation and search of the magnetic orders, the DFT code searched for it, on coarse settings and with no symmetry imposed. The r²SCAN+rVV10 structure and order were then found again, starting from that search's orbitals. A lower state may still exist, as in a larger cell. The starts and orders that this record tells of are the second search's. Each search of the orbitals was also tried with a negligible U, of 10⁻⁶ eV, which can change where it ends. The crystal isn't compared with competing phases, since their orbitals weren't searched in that way. The ground state wasn't run with spin–orbit coupling, since such a run can't be started from chosen orbitals here."]}}